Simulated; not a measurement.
{"formula": "La5P4F", "space_group": "I4", "property": "plasma frequency and Fermi velocity", "method": {"name": "r²SCAN+rVV10", "program": "The DFT code and BoltzTraP2 26.3.1", "known_error": "In our tests on 28 metals, its plasma frequencies missed the measured ones by 13% in the median and were mostly too high, most of all in the magnets Fe and FeSn, at 1.7 and 2.6 times the measured."}, "notes": ["BoltzTraP2 interpolated the bands from 125 irreducible k-points. The sums over the Fermi surface are at 300 K, without spin–orbit coupling. The plasma frequency is Drude's, unscreened. All electrons are taken to have one mean free path λ, which isn't calculated. Correlations that make electrons heavier are left out."], "values": {"plasma_frequency_eV": 3.34, "rms_fermi_velocity_1e5_m_per_s": 5.82, "resistivity_times_mean_free_path_1e-16_ohm_m2": 25.9, "lowest_plasma_frequency_eV": 3.12, "highest_plasma_frequency_eV": 3.75, "resistivity_times_mean_free_path_along_best_axis_1e-16_ohm_m2": 21.0, "resistivity_times_mean_free_path_along_worst_axis_1e-16_ohm_m2": 29.3}, "structure": {"cell": {"a": 9.366, "c": 5.973}, "sites": [["La", "2a", 0, 0, 0], ["La", "8c", 0.1018, 0.3033, 0.4643], ["P", "8c", 0.0978, 0.2974, 0.965], ["F", "2a", 0, 0, 0.4175]], "relaxed_in": "r²SCAN+rVV10", "starting_structure": "a calculated one from the Alexandria database"}, "ground_state": {"method": "r²SCAN+rVV10", "program": "dft", "energy_above_hull_meV_per_atom": 24, "magnetic_order": "none"}, "notes_on_the_results": {"notes": ["The plasma frequency is 3.12 eV in the ab plane and 3.75 along c, with a root mean square of 3.34. On their own k-mesh, these sums have 0.33 states per eV and atom at the Fermi level.", "The resistivity times λ is 29.3 × 10⁻¹⁶ Ω m² in the ab plane and 21.0 along c, with a harmonic mean of 25.9."]}, "run_times": {"this_property": ["r²SCAN+rVV10 single point with band energies, 3 runs (10 atoms, 180 k-points): from 14 s (bands at 50 k-points) to 41 s (bands at 320 k-points) on 16 vCPUs (AMD EPYC), summing to 70 s.", "BoltzTraP2, band interpolation and Boltzmann transport, 2 runs (10 atoms, 5 bands): 4 s (50 irreducible k-points) and 5 s (125 irreducible k-points) on 4 vCPUs (AMD EPYC).", "Together these used 19 vCPU-minutes."]}}